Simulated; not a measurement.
{"material": "amorphous Al₆₁Hf₃₄Si₅ oxide", "family": "amorphous high-κ oxides", "design": {"base": "Al", "second": "Si", "second_percent": 5, "third": "Hf", "third_percent": 34, "fourth": null, "fourth_percent": 0, "nitrogen": 0}, "nominal_atomic_percent": {"Al": 22.63, "Hf": 12.62, "O": 62.89, "Si": 1.86}, "method": "One cell of this glass, which learned potentials quenched from the melt and DFT then relaxed. One cell's values scatter about the glass's. Springs kept the hot anions from pairing. So fast a quench leaves more disorder than a real glass has, and the composition may really crystallise or unmix. VASP then calculated the cells in r²SCAN+rVV10 at one k-point, without spin. A cell counts as relaxed if no force is over 0.15 eV/Å. A learned potential proposes how the ions follow a strain or a field, and directions in which it slides are pinned. That can leave one cell's modulus a fifth too high. The moduli are Voigt's averages, an upper bound. Neighbours are counted within 1.32 times the cation's usual distance to its three nearest anions, and their means are over the cations. The mean bond length averages each kind of bond's median. The formation energy is from the elements' crystals and molecules, whose runs had their own cutoff and k-meshes, with no correction. The electrons' responses are plain r²SCAN's. The spectrum is of independent electrons on a finer mesh, with the empty bands raised by HSE06's shift. Tauc's line is fitted where α is 30,000 to 200,000 per cm, and no gap is given where it ends well below the cells' lowest transitions. The index is at 633 nm, from ε∞ in a finite field, with that spectrum's dispersion.", "check_against_measurements": {"summary": "Against measurements on dense films and bulk glasses of oxides and oxynitrides, this method's mean error, and its root-mean-square error in a change, were: density 1% low and 5% (45 cases); Young's modulus 18% low and 21% (29 cases); index 1% high and 3% (34 cases); dielectric constant κ 3% low and 37% (76 cases); Tauc gap 13% low and 23% (31 cases, and 1 with no value). Over amorphous materials of all sorts, they were 1% high and 2% for 50 bond lengths, and 1% high and 13% for 53 coordination numbers. No formation energy or thermal conductivity was compared.", "properties": {"density": {"bar": "met", "least_change_taken_as_resolved": "12%"}, "Young's modulus": {"bar": "missed, with an error in a change of 21% (23% among films), against a bar of 11% and 64% for predicting no change", "least_change_taken_as_resolved": "26%"}, "refractive index": {"bar": "missed, with an error in a change of 4.1% among films, against a bar of 3.5% and 19% for predicting no change", "least_change_taken_as_resolved": "7%"}, "dielectric constant κ": {"bar": "missed, with an error in a change of 37% (45% among films), against a bar of 15% and 90% for predicting no change", "least_change_taken_as_resolved": "57%"}, "Tauc gap": {"bar": "missed, with an error in a change of 23%, against a bar of 9% and 39% for predicting no change", "least_change_taken_as_resolved": "26%"}, "mean bond length": {"bar": "missed, with an error in a change of 2.7% among films, against a bar of 2% and 22% for predicting no change", "least_change_taken_as_resolved": "4%"}, "mean coordination number": {"bar": "missed, with an error in a change of 13% (15% among films), against a bar of 10% and 69% for predicting no change", "least_change_taken_as_resolved": "17%"}}}, "atoms_in_the_cell": {"Al": 22, "Hf": 12, "O": 61, "Si": 2}, "density_g_per_cm3": 5.819, "mean_coordination": 5.25, "mean_bond_length_angstrom": 1.929, "formation_energy_ev_per_atom": -3.361, "failures": ["It gave no elastic constants. They came out unstable, which this method's noise can cause."], "structure_from_the_learned_potential": {"cubic_cell_side_angstrom": 10.291, "positions_angstrom": {"Al": [[8.991, 5.972, 4.34], [4.788, 4.666, 2.098], [5.516, 9.261, 1.041], [0.176, 3.66, 5.149], [9.894, 1.936, 8.288], [0.162, 8.103, 3.283], [6.681, 3.772, 4.077], [7.34, 3.694, 7.363], [4.846, 3.96, 9.51], [1.049, 9.717, 5.903], [1.629, 5.301, 2.651], [4.78, 2.524, 6.843], [3.923, 6.828, 10.078], [3.236, 7.247, 2.727], [3.594, 4.291, 4.546], [2.901, 4.992, 7.634], [1.683, 6.804, 5.441], [5.828, 8.205, 8.278], [6.957, 2.21, 1.409], [4.452, 1.567, 0.889], [7.51, 4.881, 10.208], [6.521, 8.198, 4.035]], "Hf": [[5.807, 6.012, 5.858], [9.711, 0.36, 0.889], [1.487, 3.171, 10.202], [9.338, 8.789, 8.348], [8.161, 7.966, 1.282], [10.099, 5.081, 7.936], [9.569, 3.457, 2.339], [8.643, 0.644, 4.203], [5.342, 1.13, 3.903], [6.946, 0.814, 8.689], [2.301, 9.718, 9.362], [2.462, 10.188, 2.602]], "O": [[8.147, 4.529, 3.474], [2.456, 8.362, 5.846], [9.075, 0.631, 9.213], [3.622, 2.983, 0.098], [4.033, 0.059, 0.039], [1.485, 7.196, 2.371], [3.948, 6.225, 1.488], [4.993, 7.809, 4.99], [7.112, 2.031, 4.455], [8.094, 3.561, 0.917], [7.959, 6.478, 0.192], [5.547, 1.063, 7.337], [8.407, 1.473, 2.12], [9.963, 3.385, 9.261], [0.427, 2.709, 6.832], [6.15, 6.682, 7.583], [5.798, 3.07, 2.507], [2.585, 7.846, 9.644], [1.532, 5.696, 6.736], [3.862, 8.823, 2.322], [2.766, 6.174, 4.149], [7.426, 6.895, 4.815], [6.795, 4.261, 5.815], [6.045, 2.002, 10.173], [0.512, 1.997, 1.405], [4.02, 5.452, 8.959], [9.107, 6.999, 2.773], [6.367, 8.123, 2.285], [0.087, 7.272, 4.89], [4.001, 5.103, 6.183], [5.657, 3.555, 8.001], [5.745, 0.641, 1.942], [1.647, 4.695, 8.894], [1.426, 9.942, 0.929], [3.546, 1.491, 2.525], [7.295, 9.192, 7.996], [7.171, 9.704, 0.301], [9.587, 10.133, 5.767], [2.127, 0.807, 6.176], [9.354, 9.506, 2.63], [9.388, 4.808, 5.997], [5.279, 7.985, 9.964], [8.023, 4.749, 8.52], [0.756, 4.519, 1.313], [4.089, 10.145, 4.804], [3.122, 4.194, 2.763], [5.294, 5.056, 3.842], [1.299, 1.395, 9.093], [4.583, 2.714, 5.072], [9.659, 8.706, 0.019], [9.847, 2.339, 4.135], [0.311, 4.824, 3.755], [6.845, 9.886, 4.323], [5.791, 4.721, 0.477], [9.63, 6.941, 8.078], [2.016, 3.38, 5.143], [3.122, 2.972, 7.434], [1.217, 9.538, 3.986], [0.888, 9.367, 7.764], [8.127, 2.133, 7.59], [4.449, 8.916, 7.376]], "Si": [[4.025, 8.891, 5.828], [1.988, 2.346, 6.427]]}}, "structure_relaxed_by_dft": {"cubic_cell_side_angstrom": 10.245, "positions_angstrom": {"Al": [[8.959, 5.927, 4.323], [4.706, 4.567, 1.971], [5.761, 9.059, 1.167], [0.194, 3.573, 5.259], [9.849, 2.002, 8.308], [0.187, 8.092, 3.366], [6.513, 3.745, 3.972], [7.771, 3.879, 6.987], [4.894, 3.886, 9.449], [1.036, 9.693, 5.937], [1.494, 5.296, 2.683], [4.957, 2.987, 6.538], [3.974, 6.787, 9.98], [3.316, 7.104, 2.72], [3.502, 4.313, 4.431], [2.867, 4.894, 7.679], [1.659, 6.734, 5.486], [5.743, 8.374, 8.226], [6.876, 2.047, 1.349], [4.338, 1.46, 0.805], [7.563, 4.771, 10.134], [6.545, 8.089, 3.988]], "Hf": [[5.735, 6.052, 5.844], [9.597, 0.362, 0.858], [1.435, 3.183, 0.047], [9.16, 9.013, 8.107], [8.399, 7.801, 1.211], [10.058, 5.308, 8.141], [9.424, 3.389, 2.409], [8.57, 0.599, 4.207], [5.297, 1.127, 3.898], [6.738, 1.252, 8.21], [1.991, 9.55, 9.512], [2.552, 10.038, 2.734]], "O": [[8.036, 4.51, 3.523], [2.442, 8.272, 5.869], [8.825, 0.795, 9.172], [3.622, 3.042, 0.168], [3.684, 0.147, 10.12], [1.533, 7.172, 2.457], [3.96, 6.15, 1.401], [4.949, 7.768, 4.925], [7.077, 2.029, 4.352], [8.027, 3.397, 0.891], [8.459, 6.188, 0.198], [5.598, 1.313, 6.612], [8.314, 1.395, 2.181], [9.911, 3.486, 9.242], [0.548, 2.628, 6.87], [6.076, 6.843, 7.511], [5.728, 2.999, 2.411], [2.585, 7.712, 9.546], [1.48, 5.596, 6.768], [3.954, 8.675, 2.278], [2.758, 6.089, 4.217], [7.413, 6.811, 4.859], [6.524, 4.138, 5.792], [5.944, 1.844, 10.072], [0.426, 2.018, 1.473], [4.109, 5.392, 8.861], [9.179, 6.899, 2.813], [6.533, 7.828, 2.266], [0.069, 7.199, 4.95], [4.035, 4.939, 6.197], [5.824, 3.342, 8.066], [5.689, 0.524, 1.885], [1.668, 4.788, 9.031], [1.325, 9.853, 1.194], [3.514, 1.444, 2.479], [7.093, 9.474, 7.961], [7.434, 9.465, 0.533], [9.447, 9.984, 5.89], [2.202, 0.766, 6.138], [9.307, 9.396, 2.653], [9.238, 4.639, 6.159], [5.299, 8.033, 9.928], [7.971, 4.808, 8.411], [0.577, 4.532, 1.386], [3.941, 10.032, 4.594], [2.985, 4.21, 2.671], [5.211, 5.08, 3.719], [1.109, 1.376, 9.263], [4.52, 2.816, 4.793], [9.813, 8.764, 10.063], [9.763, 2.287, 4.225], [0.252, 4.779, 3.885], [6.785, 9.787, 4.282], [5.846, 4.71, 0.438], [9.408, 7.13, 7.865], [2.027, 3.347, 5.137], [3.216, 2.981, 7.419], [1.155, 9.511, 4.082], [0.866, 9.41, 7.733], [8.256, 2.232, 7.296], [4.455, 9.07, 7.253]], "Si": [[3.969, 8.886, 5.752], [2.101, 2.301, 6.427]]}}, "run_times": ["melt and quench on the learned potential PET-MAD-S 1.6 (with VASP's single points, to correct its pressure), 6 runs (97 to 102 atoms): 6,809 to 13,868 s each on 4 vCPUs (AMD EPYC).", "r²SCAN+rVV10 relaxation in VASP, 6 runs (97 to 102 atoms): 193 to 931 s each on 16 vCPUs (AMD EPYC, Intel Xeon).", "r²SCAN response to a field in VASP, 4 runs (97 to 102 atoms): 1,054 to 1,412 s each on 16 vCPUs (AMD EPYC, Intel Xeon).", "r²SCAN+rVV10 force constants in VASP, 4 runs (97 to 102 atoms): 514 to 905 s each on 16 vCPUs (AMD EPYC).", "r²SCAN+rVV10 elastic constants in VASP, 5 runs (97 to 102 atoms): 698 to 3,929 s each on 16 vCPUs (AMD EPYC, Intel Xeon).", "HSE06 levels in VASP, 4 runs (97 to 102 atoms): 99 to 198 s each on 16 vCPUs (AMD EPYC, Intel Xeon).", "r²SCAN optical spectrum in VASP, 4 runs (97 to 102 atoms): 380 to 571 s each on 16 vCPUs (AMD EPYC, Intel Xeon).", "r²SCAN+rVV10 elastic constants in VASP, with no result: 975 s on 16 vCPUs (AMD EPYC)."]}